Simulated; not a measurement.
{"formula": "Na3Ag3CuF8", "space_group": "C2/m", "property": "relaxed structure and formation energy", "method": {"name": "r²SCAN", "program": "dft", "known_error": "On oxides and halides in our tests, it missed measured formation enthalpies by 0.07 eV per atom and volumes by 1% on average. Its competing phases and elements may have used any of our builds. Put on one zero, their energies agreed within 0.13 meV per atom in nine of ten, but about one magnetic run in fifty ended in another state."}, "notes": ["A learned potential took the relaxation's first steps, and DFT finished it. No distortion of lower symmetry was looked for, except any that an order of spins or orbitals brings, so the crystal may be unstable against one.", "The hull is built from a list of measured and predicted phases of these elements, in the same method. Most of those were relaxed by a learned potential and then loosely by DFT, which in a few left the potential's cell as it was.", "In our tests the cohesive energies of 22 transition metals missed by 0.4 eV per atom on average, and a compound carries its elements' errors in proportion.", "A label such as Na1 counts that element's sites, in the structure's order.", "The formation energy is relative to bcc Na, fcc Ag, fcc Cu and F₂ molecules.", "Our list of phases has no other structure of this formula, so none was compared.", "r²SCAN can choose the wrong magnetic order, or give one to a crystal that really has none."], "caution": "Some of these results are doubtful; see the notes after them.", "values": {"formation_energy_eV_per_atom": -2.001, "energy_above_hull_meV_per_atom": 30, "cohesive_energy_eV_per_atom": 3.52, "band_gap_eV": 1.38, "gap_is_direct": false, "least_direct_gap_eV": 1.44, "density_g_per_cm3": 4.8, "volume_Å3_per_atom": 14.03, "magnetic_order": "ferromagnetic", "kind_of_order_is_decided_in_this_method": false, "net_moment_μB_per_formula_unit": 1.0, "dimensions_of_bonding": 3, "is_polar": false, "nearest_neighbours_Å": {"Cu–F": 1.93, "Na–F": 2.23, "Ag–F": 2.38}, "neighbours": {"Na1 and Na2": "6 F at 2.23 to 2.30 Å [NaF₆ octahedron, angles 72 to 108°]", "Ag1 and Ag2": "6 F at 2.38 to 2.62 Å", "Cu": "6 F (4 at 1.93 and 2 at 2.30 Å) [CuF₆ octahedron, uneven bonds]", "F1": "3 Na (2 at 2.23 and 1 at 2.26 Å) and 3 Ag (2 at 2.45 and 1 at 2.59 Å)", "F2": "2 Na at 2.29 Å, 1 Cu at 2.30 Å and 2 Ag at 2.38 Å", "F3": "1 Cu at 1.93 Å, 2 Na at 2.30 Å and 2 Ag at 2.45 and 2.62 Å"}, "shortest_distances_of_other_pairs_Å": {"Na–Na": 3.22, "Na–Cu": 3.22, "Ag–Ag": 3.22, "Na–Ag": 3.38, "Ag–Cu": 3.38}, "lowest_mixture_of_other_formulas": [{"formula": "Na2CuF4", "space_group": "P2_1/c", "share_of_atoms": 0.467, "formation_energy_eV_per_atom": -2.513, "structure_is_from": "the Materials Project"}, {"formula": "AgF", "space_group": "P6_3/mmc", "share_of_atoms": 0.267, "formation_energy_eV_per_atom": -1.159, "structure_is_from": "our own calculations"}, {"formula": "NaAgF2", "space_group": "P6_3/mmc", "share_of_atoms": 0.267, "formation_energy_eV_per_atom": -2.056, "structure_is_by_analogy": true}], "energy_above_that_mixture_meV_per_atom": 30}, "structure": {"cell": {"a": 11.305, "b": 6.442, "c": 6.766, "beta": 121.35}, "sites": [["Na", "2a", 0, 0, 0], ["Na", "4e", 0.25, 0.25, 0], ["Ag", "2d", 0, 0.5, 0.5], ["Ag", "4f", 0.25, 0.25, 0.5], ["Cu", "2b", 0, 0.5, 0], ["F", "4i", 0.2345, 0, 0.2137], ["F", "4i", 0.2628, 0, 0.7704], ["F", "8j", 0.0138, 0.2883, 0.8121]], "relaxed_in": "r²SCAN", "before_relaxation": {"source": "a calculated one from the Alexandria database", "space_group": "C2/m", "cell": {"a": 11.597, "b": 6.573, "c": 6.861, "beta": 120.9}, "sites": [["Na", "2a", 0, 0, 0], ["Na", "4e", 0.25, 0.25, 0], ["Ag", "2d", 0, 0.5, 0.5], ["Ag", "4f", 0.25, 0.25, 0.5], ["Cu", "2b", 0, 0.5, 0], ["F", "4i", 0.2323, 0, 0.2116], ["F", "4i", 0.2651, 0, 0.7709], ["F", "8j", 0.0149, 0.2902, 0.8124]]}}, "notes_on_the_results": {"notes": ["Another state ties with parallel spins, which are shown by convention.", "The lowest orders that were compared lie within 1 meV per magnetic atom of each other, so in this method the crystal would order only below about 10 K, if at all, unless other pairs of spins couple more strongly.", "Through its 6 F, each Na shares edges with 4 Na, 4 Ag and 2 Cu, and corners with 6 Ag. Through its 6 F, each Ag shares edges with 4 Na, 4 Ag and 2 Cu, and corners with 6 Na. Through its 6 F, Cu shares edges with 6 Na and 6 Ag.", "The AgF in the mixture lies 20 meV per atom below a measured form, which is in space group Fm-3m (COD 9008598).", "The magnetic order is undecided, since the lowest states are too close to rank with confidence.", "The gap depends on the order: in r²SCAN and on the same k-points, another state, with opposed spins and no net moment, has a gap that is 0.10 eV wider.", "The band gap is indirect, from Γ to a point near k = (0.04, 0.47, −0.5). Both edges of the gap belong to the minority spin. The least direct gap within one spin lies at a point near k = (0.05, 0.51, −0.5). Here k is in the reciprocal axes of the conventional cell.", "Without a U, the gap in r²SCAN of a compound with moments on an open d shell can be several times too narrow."]}, "run_times": {"relaxation_and_ground_state": ["The learned potential PET-MAD, first guess at the structure, which DFT may not use (15 atoms): 9 s on 4 vCPUs (AMD EPYC).", "r²SCAN single point, 5 runs (15 atoms, 48 k-points): from 12 s (light settings) to 24 s (spin-polarised) on 4 vCPUs (Intel Xeon), summing to 93 s.", "r²SCAN single point, 8 runs (spin-polarised): from 9 s (15 atoms, 180 k-points) to 1.8 min (30 atoms, 108 k-points) on 16 vCPUs, summing to 3.8 min.", "r²SCAN relaxation (15 atoms, 48 k-points, spin-polarised, 5 steps): 12 s on 16 vCPUs (Intel Xeon).", "r²SCAN single point with band energies, 3 runs (15 atoms, 6×6×6 k-mesh, spin-polarised): from 21 s (bands at 30 k-points) to 49 s (bands at 109 k-points) on 16 vCPUs (Intel Xeon), summing to 93 s.", "Together these used 95 vCPU-minutes."]}}